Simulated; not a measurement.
{"formula": "AgInGeO4", "space_group": "I-4", "property": "band gap under pressure", "method": {"name": "r²SCAN, from cells of slightly less and more volume with the shape and atoms relaxed, at 0 K", "program": "dft", "known_error": "In our tests of r²SCAN on nine mostly stiff crystals without moments, the gap's dE/d ln V was on average 1.0 eV from the measured one and its dE/dP 7 meV per GPa, though a soft crystal's error per GPa can be many times that."}, "notes": ["The remaining notes are on the crystal's structure and ground state.", "r²SCAN puts Cu's and Ag's filled d levels too high, so such a compound's gap is typically 0.8 to 1.5 eV too narrow, and can close."], "structure": {"cell": {"a": 5.43, "c": 7.789}, "sites": [["Ag", "2a", 0, 0, 0], ["In", "2b", 0, 0, 0.5], ["Ge", "2c", 0, 0.5, 0.25], ["O", "8g", 0.1662, 0.2851, 0.3718]], "relaxed_in": "r²SCAN", "starting_structure": "a calculated one from the Alexandria database"}, "values": {"gap_slope_with_pressure_meV_per_GPa": -49.0, "gap_slope_with_log_volume_eV": 2.8, "least_direct_gap_slope_with_log_volume_eV": 1.46, "hydrostatic_bulk_modulus_GPa": 57.2}, "ground_state": {"method": "r²SCAN", "program": "dft", "energy_above_hull_meV_per_atom": 124, "band_gap_eV": 1.02, "magnetic_order": "none"}, "notes_on_the_results": {"notes": ["With 2% less and more volume (steps of 0.02 in ln V), and the shape and atoms relaxed, the pressure changes by +1.12 and −1.16 GPa, which is a bulk modulus of 57.2 GPa. Each 1% of volume changes a by −0.03% and c by 1.05%.", "The r²SCAN gap changes by −56 meV when squeezed and by +56 meV when stretched, so dE/d ln V is 2.80 eV and dE/dP is −49.0 meV per GPa.", "The least direct gap changes by −28 meV when squeezed and by +30 meV when stretched, so its dE/d ln V is 1.46 eV and its dE/dP is −25.5 meV per GPa."]}, "run_times": {"this_property": ["r²SCAN relaxation in a fixed cell, 7 runs (7 atoms, 7×7×7 k-mesh): from 7 s to 10 s (both of those: 2 steps) on 16 vCPUs (AMD EPYC), summing to 60 s.", "r²SCAN single point with band energies, 3 runs (7 atoms): from 10 s (75 k-points, bands at 43 k-points) to 11 s (192 k-points, bands at 46 k-points) on 4 vCPUs (AMD EPYC), summing to 31 s.", "Together these used 18 vCPU-minutes."]}}